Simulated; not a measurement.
{"formula": "Ta3RuN", "space_group": "Cmcm", "property": "Bader charges", "method": {"name": "r²SCAN, with Bader's analysis of the density", "program": "our DFT code", "known_error": "In our tests on over 100 crystals, our DFT code's and VASP's mean charges of an element differed by 0.01 e in the median, and by about 0.3 e at most, in perchlorates, where our DFT code's match a calculation with all the electrons."}, "notes": ["Sites are numbered by element in the order of the structure's list, and are given only where an element's atoms differ by 0.05 e or more.", "A Bader charge is not an oxidation state: in a salt it's usually smaller, and in an alloy it also counts how the atoms share the space.", "Our own script averages the atoms' charges, and gives any maximum of the density on a bond between two like atoms of a non-metal or metalloid to those atoms.", "Electrons between the atoms, as in an electride, count as an atom's unless the density has a maximum there.", "The values leave out spin–orbit coupling."], "values": {"mean_charges_e": {"Ta": 1.2, "Ru": -1.69, "N": -1.9}, "charges_of_unlike_sites_e": {"Ta1": 1.03, "Ta2": 1.28}, "mean_basin_volumes_Å3": {"Ta": 14.1, "Ru": 20.1, "N": 9.9}}, "structure": {"cell": {"a": 3.077, "b": 11.025, "c": 8.52}, "sites": [["Ta", "4c", 0, 0.0426, 0.25], ["Ta", "8f", 0, 0.3682, 0.0487], ["Ru", "4c", 0, 0.746, 0.25], ["N", "4a", 0, 0, 0]], "relaxed_in": "r²SCAN", "starting_structure": "a calculated one from the Alexandria database"}, "ground_state": {"method": "r²SCAN", "program": "our DFT code", "energy_above_hull_meV_per_atom": 79, "magnetic_order": "none"}, "run_times": {"this_property": ["Our DFT code, r²SCAN single point with Bader charges (10 atoms, 648 k-points): 63 s on 4 vCPUs (AMD EPYC)."]}}